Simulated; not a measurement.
{"formula": "ScMoB4", "space_group": "Immm", "property": "plasma frequency and Fermi velocity", "method": {"name": "r²SCAN", "program": "The DFT code and BoltzTraP2 26.3.1", "known_error": "In our tests on 28 metals, its plasma frequencies missed the measured ones by 13% in the median and were mostly too high, most of all in the magnets Fe and FeSn, at 1.7 and 2.6 times the measured."}, "notes": ["BoltzTraP2 interpolated the bands from 645 irreducible k-points. The sums over the Fermi surface are at 300 K, without spin–orbit coupling. The plasma frequency is Drude's, unscreened. All electrons are taken to have one mean free path λ, which isn't calculated. Correlations that make electrons heavier are left out."], "structure": {"cell": {"a": 3.08, "b": 5.298, "c": 6.701}, "sites": [["Sc", "2a", 0, 0, 0], ["Mo", "2c", 0.5, 0.5, 0], ["B", "8l", 0, 0.3359, 0.2515]], "relaxed_in": "r²SCAN", "starting_structure": "a calculated one from the Open Quantum Materials Database"}, "values": {"plasma_frequency_eV": 5.5, "rms_fermi_velocity_1e5_m_per_s": 5.69, "resistivity_times_mean_free_path_1e-16_ohm_m2": 10.3, "lowest_plasma_frequency_eV": 4.41, "highest_plasma_frequency_eV": 6.07, "resistivity_times_mean_free_path_along_best_axis_1e-16_ohm_m2": 8.82, "resistivity_times_mean_free_path_along_worst_axis_1e-16_ohm_m2": 14.7}, "ground_state": {"method": "r²SCAN", "program": "dft", "energy_above_hull_meV_per_atom": 35, "magnetic_order": "none"}, "notes_on_the_results": {"notes": ["The plasma frequency is 6.07 eV along b, 5.88 along c and 4.41 along a, with a root mean square of 5.50. On their own k-mesh, these sums have 0.33 states per eV and atom at the Fermi level.", "The resistivity times λ is 8.82 × 10⁻¹⁶ Ω m² along b, 9.03 along c and 14.7 along a, with a harmonic mean of 10.3."]}, "run_times": {"this_property": ["r²SCAN single point with band energies, 2 runs (6 atoms, 864 k-points): 10 s (bands at 244 k-points) and 14 s (bands at 320 k-points) on 4 vCPUs (AMD EPYC).", "r²SCAN single point with band energies (6 atoms, 864 k-points, bands at 645 k-points): 7 s on 16 vCPUs (AMD EPYC).", "BoltzTraP2, band interpolation and Boltzmann transport, 2 runs (6 atoms): 9 s (3 bands, 244 irreducible k-points) and 10 s (4 bands, 645 irreducible k-points) on 4 vCPUs (AMD EPYC).", "Together these used 4.7 vCPU-minutes."]}}